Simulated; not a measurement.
{"step": "Si–H + HF → Si–F + H₂", "site": "a dangling bond on Si, backed by three Si (a centre of the Pb family)", "place": "0.9 Å into the Si from interface 1, Si(001) under SiO₂", "stack": "SiO₂ on Si(001) (model 3)", "series": ["a molecule that takes the H off one passivated site (at H106, a dangling bond on Si, backed by three Si (a centre of the Pb family)) in a stack of SiO₂ on Si(001) (model 3), by the molecule", "the step X–H + HF → X–F + H₂ (X is the site's own atom), at the dangling bonds in a stack of SiO₂ on Si(001) (model 3)", "X–H + HF → X–F + H₂ (X is the site's own atom), at the dangling bond that H106 leaves in a stack of SiO₂ on Si(001) (model 3), and in stacks of the same bonding, by the channel's share of Ge"], "model": "The clean cell has 208 atoms and is 10.9 × 10.9 Å in the plane. It repeats 18 Å of Si and 12 Å of amorphous SiO₂, with no vacuum. In the plane the Si has r²SCAN's lattice constant (a = 5.444 Å). The film is one small, fully bonded network of about 2.2 g/cm³, which stands in for the glass. The channel's atoms with one, two and three bonds to O number 2, 5 and 2 at interface 1, and 2, 5 and 0 at interface 2. The cell is one of 48 networks that were annealed by switching bonds under a model of springs, with six H atoms on chosen sorts of site. The learned potential PET-MAD relaxed the lowest, and r²SCAN chose among eight for a low energy, a clean gap, a small field in the channel and a usual density. The cell was aged until 47 anneals and pushes with PET-MAD proposed nothing that r²SCAN put 0.01 eV lower. r²SCAN then relaxed its atoms and its period. A real interface has many local structures, and this is only one. The disorder of so small a cell leaves a built-in field of about 0.5 V/nm in the film, in HSE06, which shifts its levels with depth.", "method": "Plane-wave PAW DFT in our DFT code, with waves that fade out about a cutoff of 510 eV and end at 561, the one k-point (¼, ¼, ¼) and 0.01 eV of Gaussian smearing. A model of springs sketched routes for this step, with its possible partners and the sides from which they meet. A learned potential followed those, and proposed 2 routes. The meta-GGA r²SCAN took a single point at each one's top, and relaxed the ends of each, with all atoms free in a fixed lattice. It ran a climbing-image nudged elastic band of five inner images on 2 of them, and the one with about the lowest top is given, with a preference for the named bonds and for low ends. The screened hybrid HSE06 then relaxed that route's ends and band again. The values in the double range-separated hybrid HISS are single points on HSE06's structures. The values in r²SCAN+rVV10 and the GGA RPBE are single points on r²SCAN's structures. The periodic images of each stage's fitted dipole are removed by this study's own model of layered dielectrics. Every functional's start, top and end were solved with a search for lower electronic states. This is one step at one site of one model, and another mechanism can be lower. The energies have no vibrations, tunnelling or temperature.", "known_errors": "Against 10 measured activation energies of H₂'s reaction with dangling bonds and of the H's loss, with zero-point terms, HSE06 was 0.35 eV off on average (16% of their size). That missed our marks, but beat predicting no change between like cases. The others' mean misses were: HISS 0.36 eV (17%), r²SCAN 0.39 eV (18%). At the Si and Ge of a channel, its barriers counted from H₂ in the gas were on average 0.33 eV too low (21%), and its energies to free an H atom 0.48 eV too high (18%). Some of the measured barriers count from H₂ dissolved in the oxide, which could move that first error by 0.1 eV (6%) either way. Those are all in Si, SiGe, SiC or SiO₂, and no other material's, passivant's or step's energy was checked. In 162 cases drawn at random, a wider search from another seed found a top over 0.1 eV lower in r²SCAN for 11, by up to 1.05 eV (65% of its barrier). In 124 cases, VASP's r²SCAN barrier on the same structures differed by 0.01 eV on average (0.9%). A site alone was relaxed once from the clean stack's structure, with no search for lower forms. ", "notes": ["In r²SCAN another route's end, with the products placed otherwise, lies 0.14 eV under this one's, so the barrier from there is that much higher."], "conventions": "The reaction energy is the end's less the start's. Each is this route's own local minimum, with the reactants or the products side by side, and their lowest form can lie well under it. Atoms keep their numbers in the clean stack, but for added ones and the site's own H, which follow those, and z runs across the layers. Each near atom is given in one periodic image, so a bond may cross the cell's edge. An IAO charge is an atom's charge in our DFT code's intrinsic atomic orbitals.", "bonds_in_HSE06": {"broken": ["Si100–H209", "F210–H211"], "formed": ["Si100–F210", "H209–H211"]}, "barrier_eV": {"HSE06": 1.63, "HISS": 1.77, "r²SCAN": 1.54, "r²SCAN+rVV10": 1.53, "RPBE": 1.4}, "reverse_barrier_eV": {"HSE06": 1.93, "HISS": 2.11, "r²SCAN": 1.95, "r²SCAN+rVV10": 1.95, "RPBE": 1.75}, "reaction_energy_eV": {"HSE06": -0.3, "HISS": -0.34, "r²SCAN": -0.42, "r²SCAN+rVV10": -0.41, "RPBE": -0.34}, "eV over the neutral passivated site alone and HF in the gas": {"start": {"HSE06": -0.15, "HISS": -0.2, "r²SCAN": -0.33, "r²SCAN+rVV10": -0.48, "RPBE": 0.15}, "top": {"HSE06": 1.47, "HISS": 1.57, "r²SCAN": 1.2, "r²SCAN+rVV10": 1.05, "RPBE": 1.56}, "end": {"HSE06": -0.45, "HISS": -0.53, "r²SCAN": -0.75, "r²SCAN+rVV10": -0.9, "RPBE": -0.19}}, "eV over the neutral passivated site alone and H₂ in the gas": {"start": {"HSE06": 0.6, "HISS": 0.6, "r²SCAN": 0.63, "r²SCAN+rVV10": 0.53, "RPBE": 0.91}, "top": {"HSE06": 2.23, "HISS": 2.37, "r²SCAN": 2.17, "r²SCAN+rVV10": 2.06, "RPBE": 2.32}, "end": {"HSE06": 0.3, "HISS": 0.26, "r²SCAN": 0.22, "r²SCAN+rVV10": 0.11, "RPBE": 0.57}}, "reaction_energy_between_the_separated_parts_eV": {"HSE06": -0.76, "HISS": -0.79, "r²SCAN": -0.97, "r²SCAN+rVV10": -1.01, "RPBE": -0.76}, "agreement_of_the_functionals": {"spread_of_the_barrier": "0.37 eV, or 23% of HSE06's barrier", "all_give_the_reaction_energy_one_sign": true}, "paths": {"HSE06": {"distance_along_it_angstrom": [0.0, 0.19, 1.81, 2.21, 3.49, 4.98, 6.44], "uncorrected_energy_eV": [0.0, 0.0, 0.36, 0.42, 1.63, 0.06, -0.3], "lengths_angstrom": {"Si100–H209": [1.48, 1.48, 1.5, 1.5, 1.69, 2.63, 3.05], "Si100–F210": [3.12, 3.08, 2.94, 2.92, 1.99, 1.63, 1.61], "H209–H211": [2.86, 2.83, 1.66, 1.54, 0.96, 0.74, 0.74], "F210–H211": [0.94, 0.94, 0.93, 0.93, 1.22, 2.02, 2.42]}}, "r²SCAN": {"distance_along_it_angstrom": [0.0, 1.14, 2.37, 3.6, 4.66, 5.73, 6.71], "uncorrected_energy_eV": [0.0, 0.23, 0.43, 1.54, 0.27, -0.27, -0.42], "lengths_angstrom": {"Si100–H209": [1.48, 1.49, 1.51, 1.69, 2.38, 2.84, 3.07], "Si100–F210": [3.13, 3.04, 2.93, 2.01, 1.65, 1.62, 1.62], "H209–H211": [2.85, 1.93, 1.51, 0.96, 0.74, 0.74, 0.74], "F210–H211": [0.95, 0.93, 0.94, 1.23, 1.92, 2.14, 2.44]}}}, "hydrogen's_vibrations_in_r²SCAN": {"moving_atoms_with_all_others_held": ["H209", "H211"], "harmonic_modes_per_cm": {"start": [597, 602, 650, 745, 2188, 3427], "top": ["910i", 319, 1043, 1055, 1679, 2045], "end": [252, 342, 396, 446, 525, 4431]}, "zero_point_energy_to_add_eV": {"barrier": {"H": -0.128, "D": -0.091}, "reverse_barrier": {"H": -0.016, "D": -0.011}, "reaction_energy": {"H": -0.113, "D": -0.08}}}, "rates": {"about": "Estimates as (kT/h) exp(−barrier/kT), with any zero-point term above, and with no entropy or tunnelling. They are for atoms that already lie as at that end, so the supply of a reactant isn't in them. A barrier under 0.15 eV has none, nor has a path with no top between its ends, or an end that is held or that lies over a dip. The isotope ratio is from the harmonic partition functions of the modes above. An error of 0.1 eV is a factor of 18 at 125 °C, and of 6 at 400 °C.", "forward at 125 °C": {"log10_per_second": {"HSE06": -6.1, "HISS": -7.9, "r²SCAN": -5.0, "r²SCAN+rVV10": -4.8, "RPBE": -3.2}, "spread_in_decades": 4.7, "rate_over_that_with_D_for_every_moving_H": 3.4}, "forward at 400 °C": {"log10_per_second": {"HSE06": 1.9, "HISS": 0.9, "r²SCAN": 2.6, "r²SCAN+rVV10": 2.7, "RPBE": 3.6}, "spread_in_decades": 2.7, "rate_over_that_with_D_for_every_moving_H": 2.3}, "reverse at 125 °C": {"log10_per_second": {"HSE06": -11.3, "HISS": -13.6, "r²SCAN": -11.6, "r²SCAN+rVV10": -11.6, "RPBE": -9.0}, "spread_in_decades": 4.6, "rate_over_that_with_D_for_every_moving_H": 2.1}, "reverse at 400 °C": {"log10_per_second": {"HSE06": -1.2, "HISS": -2.5, "r²SCAN": -1.3, "r²SCAN+rVV10": -1.3, "RPBE": 0.2}, "spread_in_decades": 2.7, "rate_over_that_with_D_for_every_moving_H": 2.0}}, "electrons_in_HSE06": {"gap of Si, eV": 1.13, "start": {"iao_charges": {"H209": -0.06, "F210": -0.52, "H211": 0.47, "Si100": 0.06}}, "top": {"iao_charges": {"H209": -0.1, "F210": -0.55, "H211": 0.3, "Si100": 0.36}}, "end": {"iao_charges": {"H209": -0.03, "F210": -0.54, "H211": 0.03, "Si100": 0.58}}}, "ends_in_HSE06": {"start": [{"atom": "H209", "bonds_angstrom": {"Si100": 1.48}}, {"atom": "F210", "bonds_angstrom": {"H211": 0.941}}, {"atom": "H211", "bonds_angstrom": {"F210": 0.941}}, {"atom": "Si100", "bonds_angstrom": {"H209": 1.48, "Si105": 2.31, "Si92": 2.323, "Si93": 2.353}, "bond_angles_degrees": [101.8, 105.0, 110.3, 112.7, 112.7, 113.9]}], "end": [{"atom": "H209", "bonds_angstrom": {"H211": 0.741}}, {"atom": "F210", "bonds_angstrom": {"Si100": 1.612}}, {"atom": "H211", "bonds_angstrom": {"H209": 0.741}}, {"atom": "Si100", "bonds_angstrom": {"F210": 1.612, "Si105": 2.31, "Si92": 2.315, "Si93": 2.384}, "bond_angles_degrees": [100.7, 105.1, 109.3, 112.4, 113.6, 116.1]}]}, "near_atoms_in_HSE06_angstrom": {"start": {"H211": [-0.85, -0.5, 2.09], "H209": [0.14, -0.06, -0.55], "F210": [-0.17, -1.05, 1.73], "Si100": [1.05, -1.07, -1.14], "O107": [-1.94, 1.05, -1.87], "O108": [-0.65, 2.78, -0.76], "O197": [-2.66, 1.44, 0.59], "Si97": [-2.16, 2.2, -0.76], "Si105": [2.38, -2.15, 0.41], "O172": [1.67, 0.96, 2.83], "O174": [2.98, -0.87, 1.26], "Si93": [2.63, 0.18, -2.35], "Si92": [-0.15, -2.54, -2.48], "O192": [-2.29, 0.04, 2.73], "Si135": [2.66, -0.31, 2.75], "Si90": [0.07, 3.14, -2.25], "Si138": [-2.96, 1.44, 2.16], "O200": [1.82, -3.19, 1.56], "O206": [2.01, -1.53, 3.6], "O171": [3.77, 2.18, 0.2], "O157": [0.28, 3.14, 3.05], "Si127": [1.75, 2.51, 3.26], "O204": [-2.87, -2.6, 2.44], "Si101": [4.3, 1.33, -1.09], "Si134": [-2.98, -1.3, 3.39], "O203": [2.03, 4.18, 0.14], "Si117": [1.61, -3.04, 3.16], "O183": [0.09, -3.46, 3.52], "Si123": [3.32, 3.57, 0.88], "O188": [2.86, 3.27, 2.38], "Si98": [1.24, 4.8, -1.13], "O145": [-2.22, -1.55, 4.78]}, "top, those over 0.1 Å from the start": {"H211": [0.0, 0.0, 0.0], "H209": [0.71, 0.47, -0.44], "F210": [-0.57, -1.06, 0.17], "Si100": [1.01, -1.09, -1.03]}, "end, those over 0.1 Å from the start": {"H211": [0.94, 1.75, 0.3], "H209": [1.59, 1.42, 0.39], "F210": [-0.12, -0.33, -0.33], "Si100": [1.01, -1.17, -1.12], "O107": [-1.97, 1.12, -1.93]}}, "other_routes_in_r²SCAN": ["Its top lies 0.08 eV over the given one's."], "run_times": ["r²SCAN relaxation in our DFT code (208 atoms): 37 s on 16 vCPUs (AMD EPYC).", "r²SCAN single point with a search for lower states in our DFT code, 5 runs (208 to 210 atoms): 67 to 277 s each on 16 vCPUs (AMD EPYC, Intel Xeon).", "sketches of the reaction's routes from a model of springs: 5 s on 2 vCPUs (AMD EPYC).", "searches for saddles and their ends with a learned potential, and not DFT (210 atoms): 28 s on one shared H100.", "r²SCAN single point in our DFT code, 2 runs (210 atoms): 38 to 43 s each on 16 vCPUs (Intel Xeon).", "r²SCAN relaxation of a reaction's end in our DFT code, 5 runs (208 to 210 atoms): 60 to 92 s each on 16 vCPUs (AMD EPYC, Intel Xeon).", "r²SCAN elastic band in our DFT code, 2 runs (210 atoms): 492 to 786 s each on 16 vCPUs (AMD EPYC, Intel Xeon).", "HSE06 relaxation in our DFT code (208 atoms): 17 s on one H200.", "HSE06 single point with a search for lower states in our DFT code (208 atoms): 27 s on one H200.", "HSE06 relaxation of a reaction's end in our DFT code, 3 runs (208 to 210 atoms): 256 to 411 s each on 16 vCPUs (Intel Xeon, Intel Xeon 6975P-C, Intel Xeon Platinum 8488C).", "HSE06 elastic band in our DFT code (210 atoms): 3,195 s on 16 vCPUs (AMD EPYC).", "HSE06 single point with a search for lower states in our DFT code, 4 runs (208 to 210 atoms): 1,066 to 1,728 s each on 16 vCPUs (AMD EPYC 9755, Intel Xeon 6975P-C).", "HISS single point with a search for lower states in our DFT code, 4 runs (208 to 210 atoms): 731 to 1,247 s each on 16 vCPUs (AMD EPYC, Intel Xeon 6975P-C).", "HISS single point with a search for lower states in our DFT code (208 atoms): 50 s on one H200.", "RPBE single point with a search for lower states in our DFT code, 5 runs (208 to 210 atoms): 53 to 121 s each on 16 vCPUs (AMD EPYC, Intel Xeon).", "r²SCAN+rVV10 single point with a search for lower states in our DFT code, 5 runs (208 to 210 atoms): 80 to 468 s each on 16 vCPUs (AMD EPYC, Intel Xeon, Intel Xeon 6975P-C).", "r²SCAN displacements of hydrogen in our DFT code, 3 runs (210 atoms): 177 to 480 s each on 16 vCPUs (AMD EPYC, Intel Xeon)."]}